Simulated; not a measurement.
{"formula": "Ti2Ni9Pt", "space_group": "P4/mmm", "property": "optical response and colour of a metal", "method": {"name": "r²SCAN", "program": "dft", "known_error": "In our tests on 21 metals, its reflectance near 633 nm missed the measured one by 4 percentage points in the median, but by 19 to 28 in copper, TiN and AuAl₂, and in an earlier test by 38 in VN."}, "notes": ["The spectrum is that of independent particles, without local fields or spin–orbit coupling. The free electrons' damping isn't calculated, but taken as 0.1 eV. The transitions between bands are smeared by 0.1 eV, and their lifetimes, which would smooth peaks and dips, are left out.", "A reflectance is a flat surface's at normal incidence, and the colour is that of its mirror reflection in daylight. They and ε are means over polarisations. The film is free-standing and has that mean ε, and the sunlight is AM1.5G. The sphere is far smaller than the wavelength, and a value for a range is a mean over photon energy. The dip is the lowest clear local minimum from 390 to 750 nm, and its place is only rough.", "These are the figures of the magnetic order that is given, and can change much with that order. The plasma energy and colour can be far off if the moments are false.", "The lowest plasmon is taken as the first energy at which ε₁ rises through zero with an ε₂ under 2, or under 5 if that zero is sharp."], "caution": "The crystal's structure or ground state is in some doubt; see the notes after the results.", "values": {"unscreened_plasma_energy_of_free_electrons_eV": 3.43, "least_unscreened_plasma_energy_over_polarisations_eV": 1.82, "polarisation_of_plasmon_and_onset": "across c", "lowest_plasmon_eV": null, "interband_onset_eV": null, "reflectance_percent": {"450 nm": 67, "550 nm": 63, "633 nm": 61, "650 nm": 61}, "permittivity_at_633_nm": {"ε1": -0.35, "ε2": 31}, "dip_in_reflectance": {"wavelength_nm": 620, "reflectance_percent": 61}, "interband_ε2": {"0.5 eV": 58, "0.75 eV": 46, "1 eV": 57, "1.25 eV": 66, "1.5 eV": 43, "2 eV": 32, "3 eV": 19, "5 eV": 7.2}, "plasmonic_quality_−ε1/ε2_at_633_nm": 0.01, "colour_CIELAB": {"L*": 83, "a*": 0, "b*": -3, "C*": 3}, "sunlight_absorbed_by_an_opaque_piece_percent": 34, "daylight_through_a_10_nm_film_percent": 12, "width_of_hyperbolic_range_eV": 0.0, "absorption_of_a_small_sphere_in_water_um2_per_um3": {"400 to 700 nm": 9.2, "700 to 1350 nm": 3.0}, "mean_interband_ε2_from_800_to_2500_nm": 54}, "structure": {"cell": {"a": 3.581, "c": 10.793}, "sites": [["Ti", "2g", 0, 0, 0.3334], ["Ni", "1c", 0.5, 0.5, 0], ["Ni", "2e", 0, 0.5, 0.5], ["Ni", "2h", 0.5, 0.5, 0.3362], ["Ni", "4i", 0, 0.5, 0.1723], ["Pt", "1a", 0, 0, 0]], "relaxed_in": "r²SCAN", "starting_structure": "a calculated one from the Alexandria database"}, "ground_state": {"method": "r²SCAN", "program": "dft", "energy_above_hull_meV_per_atom": 82, "magnetic_order": "ferromagnetic", "kind_of_order_is_decided_in_this_method": false}, "notes_on_the_results": {"notes": ["The free electrons' plasma energy is 3.43 eV (4.0 across c and 1.8 along c). The plasmon is given for light polarised across c, where the crystal conducts best. That polarisation's ε₁ first rises through zero at 0.76 eV, but with an ε₂ of 47 that is too damped to count as a plasmon. That polarisation has no plasmon up to 24 eV.", "Up to 8 eV, the mean ε₂ of the transitions between bands has a local peak of 72 at 1.2 eV. For light polarised across c, the ε₂ of the transitions between bands is already over 1 at 0.3 eV, the lowest energy that is looked at, so no onset is given.", "At 633 nm, by axis, ε is 2.5 + 32i across c and −6.1 + 30i along c. Depending on the polarisation, it reflects 60% across c and 64% along c, a contrast of 4 points.", "The absorption of a small sphere of it in water has no strong, clear peak between 0.5 and 5 eV, but rises to 73 μm² per μm³ by 5 eV. The sphere's plasmon needs ε₁ near −3.5 and a small ε₂.", "From 0.3 eV, the lowest energy that is looked at, to 0.75 eV, ε₁ is negative for one polarisation and positive for another, and that is the widest of several such stretches. But to count as hyperbolic it has to be larger in size than ε₂ in both, and no such range is 0.05 eV wide. Within that stretch it comes nearest at 0.43 eV, where ε is −68 + 99i across c and 37 + 53i along c.", "The remaining notes are on the crystal's structure and ground state.", "The magnetic order is undecided, since the lowest states are too close to rank with confidence. DFT often gives a metal weak moments that the real one lacks, so this one's may not be real."]}, "run_times": {"this_property": ["r²SCAN single point with independent-particle optics (12 atoms, 784 k-points, 196-point k-mesh for the optics, 210 bands, k·p interpolation between the k-points, spin-polarised): 2.5 min on 16 vCPUs (Intel Xeon)."]}}